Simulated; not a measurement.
{"material": "amorphous Al₂O₃", "defect": "interstitial Pt", "method": "These results are calculated by density functional theory, in the hybrid HSE06 unless a key names another functional. The film is modelled by 6 periodic cells, with no surface, which were chosen from 8 for a low energy and a wide gap. First the learned potential PET-MAD-S 1.6 quenched them from the melt at about 60 K/ps, with springs to keep hot anions from pairing. r²SCAN then aged each by keeping whichever of over 100 local disturbances lowered it, and r²SCAN+rVV10 relaxed it to zero stress. Plain r²SCAN then relaxed its atoms once more. Each site is a random hollow of a cell. The film only relaxes about the defect, and isn't melted or annealed with it, so an impurity that was there during growth may be bonded otherwise. The search can move the defect by a bond or more, and to another place at each charge. Our plane-wave PAW DFT code relaxed each charge at fixed volume and spin, first in r²SCAN (500 eV) from distorted starts and from the neighbouring charges' structures, and then in HSE06 (450 eV) from the best of those, at the k-point (¼, ¼, ¼), with Γ too for the band edges. Spin–orbit coupling and zero-point motion are left out. Charged cells have Kumagai and Oba's correction, and vertical levels that of Gake et al., both in our own code, with the film's dielectric constants from perturbation theory in r²SCAN, at Γ in one to three of its cells.", "known_error": "In our tests, mostly on vacancies, H and main-group guests in oxides and nitrides, a site's thermodynamic level in HSE06 moved by 0.05 eV in VASP at the same structures (root mean square), by 0.2 in a cell four times as large, and by 0.2 with 60% more starts, which moved a mean of six sites by 0.1. Most hardly moved, and a few by 1 eV or more. Those starts moved HSE06's vertical levels by 0.4 eV, and formation energies in both HSE06 and r²SCAN by 0.2, apart from two sites in Si₃N₄. Where we compared them, HSE06's gaps of such cells lay from about 1.5 eV under measured ones (SiO₂ and AlN) to about 1 over (Nb₂O₅), so whether a level near an edge is in a real film's gap isn't settled.", "check_against_measurements": "In HSE06, eleven vertical levels in amorphous oxides were 0.9 eV from measured absorption, photoemission and detrapping energies (root mean square), which misses our bar of 0.6, though an absorption also has the attraction that these leave out. The error in a change was 1.2 eV, against 2.1 for predicting none. HSE06's thermodynamic levels in two silicate glasses failed against redox potentials in melts: under 80% of pairs were in order, and changes were worse than predicting none. A melt compensates each charge and these cells don't, and the errors follow the defect's charge, by about 1 eV for each unit.", "definitions": "A level is the Fermi level at which two relaxed charges are equal in energy, whatever barrier lies between them. A vertical level keeps the atoms of its first charge, and has no attraction between electron and hole. Each method's edges are its own highest filled and lowest empty levels of the same cell with nothing added. They can be tail states, and they and the film's own traps can lie on the miscoordinated atoms that a fast quench leaves. U is the level at which a charge gains an electron less that at which it loses one. It is given only at sites where every carrier is on or beside the defect, and the spin on the Pt changes in both steps with no bond between anions made or broken, so its mean needn't be the difference of the mean levels. A carrier counts as spread if under about half of it lies in a sphere of 15 atoms' volume. So small a cell can't hold a shallow, hydrogen-like state. A state with no unpaired electron is spin-restricted. Each method has its own state of each charge, which is the lowest that it found, except that one with a spread carrier has to be 0.7 eV lower to count, and one with a carrier trapped elsewhere 0.5 eV. Charges that weren't tried can be lower, as the film itself can trap further carriers. A bond is any contact within 0.45 Å of the covalent radii's sum that no third atom bridges at over 80°. Formation energies have the Fermi level at the method's own valence edge, and exchange atoms with fcc Pt. They leave out what the glass itself gained, where undoing the defect shows a gain. If the Pt held all the change, its formal valence would be the charge. An atom's spin or share is that in its Voronoi cell.", "charges_tried": ["+3", "+2", "+1", "0", "−1"], "charges_left_out_as_too_large_for_the_cell": ["+4"], "site": "5 of 6", "place_angstrom": [4.92, 4.83, 1.17], "the_host_cells_atoms_by_number_of_bonds_in_r2scan": {"Al": {"4": 24, "5": 18, "6": 2}, "O": {"2": 4, "3": 58, "4": 4}}, "structure_before_relaxing_made_from_the_r2scan_host": {"lattice_angstrom": [[10.76, 0.053, -0.124], [0.053, 10.451, 0.085], [-0.123, 0.085, 10.452]], "positions_angstrom": {"Al1": [5.57, 2.21, 2.63], "Al2": [6.56, 7.58, 10.44], "Al3": [8.26, 2.24, 7.97], "Al4": [1.29, 0.27, 4.81], "Al5": [3.82, 8.8, 1.04], "Al6": [1.55, 2.89, 6.32], "Al7": [9.18, 9.46, 0.87], "Al8": [4.74, 8.93, 8.48], "Al9": [1.46, 7.59, 5.53], "Al10": [5.71, 5.03, 8.74], "Al11": [4.79, 2.95, 6.31], "Al12": [0.52, 2.79, 3.82], "Al13": [7.01, 4.79, 1.19], "Al14": [9.42, 7.19, 7.05], "Al15": [5.37, 8.27, 4.06], "Al16": [2.75, 3.85, 2.06], "Al17": [10.48, 10.25, 8.64], "Al18": [10.44, 5.08, 5.86], "Al19": [2.83, 6.94, 2.74], "Al20": [4.54, 10.47, 5.92], "Al21": [7.46, 10.22, 8.78], "Al22": [10.41, 4.63, 1.31], "Al23": [8.62, 9.51, 6.16], "Al24": [3.4, 6.16, 10.21], "Al25": [3.14, 4.82, 4.74], "Al26": [3.12, 3.59, 9.37], "Al27": [5.78, 2.25, 10.0], "Al28": [2.93, 1.21, 8.31], "Al29": [8.92, 5.18, 9.27], "Al30": [6.13, 7.31, 6.44], "Al31": [8.54, 0.95, 3.16], "Al32": [6.01, 5.14, 3.85], "Al33": [3.06, 6.56, 7.48], "Al34": [6.32, 10.14, 1.97], "Al35": [1.05, 0.19, 1.58], "Al36": [1.97, 8.87, 8.66], "Al37": [7.49, 4.44, 6.65], "Al38": [0.41, 7.01, 9.93], "Al39": [7.26, 1.35, 5.45], "Al40": [3.32, 0.72, 3.01], "Al41": [8.61, 3.69, 3.66], "Al42": [7.81, 7.52, 2.64], "Al43": [0.09, 2.44, 9.64], "Al44": [0.0, 8.19, 3.4], "O45": [5.49, 1.46, 5.67], "O46": [1.37, 1.04, 3.14], "O47": [6.76, 8.82, 3.2], "O48": [6.01, 1.39, 1.1], "O49": [0.59, 1.65, 5.54], "O50": [2.71, 6.13, 5.79], "O51": [1.42, 7.17, 3.69], "O52": [3.29, 5.27, 3.04], "O53": [8.05, 2.66, 6.27], "O54": [7.42, 4.56, 4.71], "O55": [8.45, 0.11, 4.7], "O56": [7.04, 1.45, 9.08], "O57": [8.14, 3.91, 8.41], "O58": [0.55, 8.76, 9.71], "O59": [2.18, 8.19, 7.05], "O60": [5.66, 6.67, 4.78], "O61": [8.12, 8.06, 0.96], "O62": [2.06, 6.72, 9.09], "O63": [5.58, 8.93, 0.88], "O64": [3.78, 5.03, 8.49], "O65": [10.69, 9.37, 1.88], "O66": [9.83, 6.63, 8.74], "O67": [9.94, 9.14, 7.24], "O68": [5.09, 0.41, 3.1], "O69": [5.96, 3.98, 10.24], "O70": [1.73, 2.61, 9.02], "O71": [7.2, 2.04, 3.66], "O72": [0.63, 9.15, 4.82], "O73": [3.06, 0.19, 4.79], "O74": [4.6, 7.49, 7.51], "O75": [3.69, 2.42, 2.53], "O76": [8.96, 9.92, 9.63], "O77": [0.31, 1.04, 0.32], "O78": [3.44, 9.02, 9.66], "O79": [9.87, 1.58, 8.32], "O80": [6.56, 5.89, 7.41], "O81": [1.49, 0.12, 8.21], "O82": [6.68, 6.2, 2.35], "O83": [2.82, 10.17, 1.64], "O84": [3.09, 4.43, 0.42], "O85": [3.17, 2.38, 6.88], "O86": [5.46, 9.03, 5.64], "O87": [3.96, 8.22, 3.06], "O88": [7.87, 7.94, 6.38], "O89": [8.11, 0.08, 1.75], "O90": [8.69, 4.37, 1.95], "O91": [10.12, 4.03, 10.1], "O92": [0.2, 6.18, 1.0], "O93": [7.58, 5.92, 10.23], "O94": [5.14, 6.53, 10.01], "O95": [4.21, 10.43, 7.67], "O96": [2.98, 7.2, 1.03], "O97": [8.94, 5.47, 6.64], "O98": [10.19, 4.22, 4.36], "O99": [4.72, 4.14, 5.0], "O100": [0.75, 4.2, 7.04], "O101": [7.59, 0.22, 7.0], "O102": [0.03, 6.78, 6.06], "O103": [9.26, 7.51, 3.5], "O104": [5.93, 3.94, 2.46], "O105": [5.82, 3.59, 7.51], "O106": [4.11, 2.1, 9.4], "O107": [0.99, 3.67, 2.22], "O108": [6.44, 8.82, 8.99], "O109": [2.01, 3.51, 4.68], "O110": [9.7, 2.19, 3.15], "Pt111": [4.92, 4.83, 1.17]}}, "gap_in_hse06_ev": 5.31, "gap_in_r2scan_ev": 4.22, "levels": [{"charges": "+3/+2", "above_valence_edge_in_hse06_ev": 0.72, "below_conduction_edge_in_hse06_ev": 4.59, "above_valence_edge_in_r2scan_ev": -0.19}, {"charges": "+2/+1", "above_valence_edge_in_hse06_ev": 2.75, "below_conduction_edge_in_hse06_ev": 2.56, "above_valence_edge_in_r2scan_ev": 1.78}, {"charges": "+1/0", "above_valence_edge_in_hse06_ev": 1.94, "below_conduction_edge_in_hse06_ev": 3.37, "above_valence_edge_in_r2scan_ev": 1.17}, {"charges": "0/−1", "above_valence_edge_in_hse06_ev": 4.75, "below_conduction_edge_in_hse06_ev": 0.56, "above_valence_edge_in_r2scan_ev": 3.78}, {"charges": "+2/0", "above_valence_edge_in_hse06_ev": 2.34, "below_conduction_edge_in_hse06_ev": 2.97, "above_valence_edge_in_r2scan_ev": 1.48}], "vertical_levels": [{"from_charge": "+3", "to_charge": "+2", "above_valence_edge_in_hse06_ev": 2.48, "below_conduction_edge_in_hse06_ev": 2.83}, {"from_charge": "+2", "to_charge": "+3", "above_valence_edge_in_hse06_ev": -1.42, "below_conduction_edge_in_hse06_ev": 6.73, "notes_on_hse06": ["Here it lies within the valence band."]}, {"from_charge": "+2", "to_charge": "+1", "above_valence_edge_in_hse06_ev": 4.86, "below_conduction_edge_in_hse06_ev": 0.45}, {"from_charge": "+1", "to_charge": "+2", "above_valence_edge_in_hse06_ev": 0.67, "below_conduction_edge_in_hse06_ev": 4.64}, {"from_charge": "+1", "to_charge": "0", "above_valence_edge_in_hse06_ev": 4.7, "below_conduction_edge_in_hse06_ev": 0.61}, {"from_charge": "0", "to_charge": "+1", "above_valence_edge_in_hse06_ev": 0.61, "below_conduction_edge_in_hse06_ev": 4.7}, {"from_charge": "−1", "to_charge": "0", "above_valence_edge_in_hse06_ev": 2.27, "below_conduction_edge_in_hse06_ev": 3.05}], "u_by_charge_in_hse06_ev": {"+2": 2.03, "+1": -0.81, "0": 2.81}, "states_in_hse06": [{"charge": "+3", "unpaired_electrons": 1, "carriers": "on or beside the defect", "lowest_of_the_charges_tried_at_fermi_levels": "below 0.72 eV", "formation_energy_in_r2scan_ev": 1.13, "correction_included_in_hse06_ev": 2.89, "bonds_of_the_added_Pt": "O at 1.97, O at 1.97, O at 1.99, O at 2.08, O at 2.28 Å", "atoms_with_most_spin": [{"atom": "Pt111", "spin": 0.67}, {"atom": "O94", "spin": 0.19, "from_the_added_atom_angstrom": 2.3, "bonds": "Al at 1.80, Al at 1.83, Pt at 2.28 Å"}], "unpaired_electrons_tried_in_either_method": [1, 3], "starts": {"HSE06": 1, "r²SCAN": 23}, "largest_force_ev_per_angstrom": 0.013, "relaxed_positions_of_atoms_that_moved_over_0.15_angstrom": {"Al2": [6.47, 7.81, 10.47], "Al10": [5.65, 4.88, 8.46], "Al13": [9.07, 6.39, 1.31], "Al18": [10.55, 5.09, 6.02], "Al22": [10.68, 4.44, 1.13], "Al29": [9.04, 5.12, 8.95], "Al31": [8.5, 1.11, 3.17], "Al41": [8.87, 4.0, 3.66], "Al42": [7.7, 7.7, 2.9], "O47": [6.73, 8.97, 3.35], "O69": [5.84, 3.94, 9.99], "O71": [7.04, 1.98, 3.65], "O82": [6.91, 6.19, 2.58], "O90": [9.18, 4.74, 2.04], "O91": [10.25, 4.01, 9.94], "O92": [0.04, 6.2, 0.91], "O93": [7.89, 5.97, 10.29], "O94": [5.25, 6.52, 10.19], "O97": [9.05, 5.38, 6.92], "O98": [10.38, 4.29, 4.49], "O100": [0.89, 4.2, 7.13], "O103": [9.37, 7.3, 3.05], "O104": [5.69, 4.04, 2.52], "O105": [5.85, 3.53, 7.34], "O107": [1.12, 3.6, 2.2], "O110": [9.63, 2.4, 3.13], "Pt111": [6.57, 4.98, 1.03]}}, {"charge": "+2", "unpaired_electrons": 0, "carriers": "on or beside the defect", "lowest_of_the_charges_tried_at_fermi_levels": "above 0.72 eV and below 2.34 eV", "formation_energy_in_r2scan_ev": 0.94, "correction_included_in_hse06_ev": 1.51, "bonds_of_the_added_Pt": "O at 2.01, O at 2.02, O at 2.02, O at 2.04, Al at 2.94 Å", "unpaired_electrons_tried_in_either_method": [0, 2], "starts": {"HSE06": 1, "r²SCAN": 15}, "largest_force_ev_per_angstrom": 0.037, "relaxed_positions_of_atoms_that_moved_over_0.15_angstrom": {"Al1": [5.58, 2.39, 2.6], "Al2": [8.07, 7.58, 9.86], "Al3": [8.25, 2.09, 7.89], "Al4": [1.4, 0.31, 4.92], "Al5": [3.55, 8.96, 1.01], "Al7": [9.48, 9.88, 0.76], "Al8": [4.88, 8.54, 8.9], "Al10": [5.61, 4.97, 8.58], "Al13": [7.15, 4.81, 1.11], "Al17": [10.45, 10.19, 8.41], "Al18": [10.49, 5.01, 6.01], "Al20": [4.58, 10.38, 6.08], "Al23": [8.53, 9.46, 6.0], "Al24": [3.23, 6.23, 10.27], "Al27": [5.84, 2.4, 9.88], "Al29": [9.02, 5.04, 8.97], "Al34": [6.29, 10.44, 1.76], "Al35": [1.02, 0.4, 1.73], "Al42": [8.11, 7.65, 2.5], "Al44": [0.02, 8.37, 3.51], "O46": [1.45, 1.16, 3.27], "O47": [6.61, 8.71, 2.75], "O48": [6.1, 1.69, 1.05], "O55": [8.24, 0.08, 4.56], "O57": [8.05, 3.72, 8.43], "O61": [8.77, 8.17, 0.93], "O63": [5.28, 9.46, 0.63], "O65": [10.77, 9.55, 2.03], "O66": [9.57, 6.97, 8.85], "O67": [9.9, 9.12, 7.05], "O68": [5.17, 0.54, 3.01], "O69": [5.97, 4.16, 10.17], "O70": [1.75, 2.46, 9.26], "O72": [0.75, 9.2, 4.91], "O76": [8.94, 9.84, 9.48], "O77": [-0.04, 0.96, 0.46], "O82": [7.01, 6.27, 2.18], "O83": [2.77, 10.4, 1.64], "O87": [3.83, 8.35, 3.06], "O93": [7.84, 5.84, 10.14], "O94": [4.91, 6.86, 10.02], "O95": [4.35, 10.3, 7.83], "O96": [2.74, 7.31, 1.06], "O97": [9.06, 5.38, 7.03], "O100": [0.8, 4.13, 7.19], "O103": [9.21, 7.89, 3.74], "O104": [5.98, 4.13, 2.46], "O108": [6.72, 8.6, 8.98], "Pt111": [5.88, 7.63, 1.21]}}, {"charge": "+1", "unpaired_electrons": 1, "carriers": "on or beside the defect", "formation_energy_in_r2scan_ev": 2.72, "correction_included_in_hse06_ev": 0.55, "bonds_of_the_added_Pt": "O at 2.08, O at 2.21, O at 2.25, O at 2.27, Al at 2.85 Å", "atoms_with_most_spin": [{"atom": "Pt111", "spin": 0.66}, {"atom": "O63", "spin": 0.13, "from_the_added_atom_angstrom": 2.3, "bonds": "Al at 1.77, Al at 1.82, Pt at 2.27 Å"}], "unpaired_electrons_tried_in_either_method": [1, 3], "starts": {"HSE06": 1, "r²SCAN": 17}, "largest_force_ev_per_angstrom": 0.031, "relaxed_positions_of_atoms_that_moved_over_0.15_angstrom": {"Al1": [5.6, 2.38, 2.61], "Al2": [8.01, 7.54, 9.94], "Al3": [8.25, 2.07, 7.92], "Al4": [1.43, 0.3, 4.91], "Al5": [3.66, 8.94, 1.02], "Al7": [9.47, 9.85, 0.79], "Al8": [4.89, 8.49, 8.92], "Al10": [5.55, 5.05, 8.65], "Al17": [10.44, 10.17, 8.43], "Al18": [10.47, 5.0, 6.03], "Al20": [4.59, 10.39, 6.09], "Al23": [8.53, 9.43, 5.99], "Al24": [3.17, 6.23, 10.29], "Al27": [5.85, 2.4, 9.91], "Al28": [3.05, 1.13, 8.37], "Al29": [9.01, 5.02, 9.01], "Al32": [6.14, 5.18, 3.92], "Al34": [6.29, 10.39, 1.76], "Al35": [1.06, 0.37, 1.71], "Al42": [8.06, 7.71, 2.57], "Al44": [0.02, 8.39, 3.52], "O46": [1.47, 1.14, 3.26], "O47": [6.59, 8.73, 2.77], "O48": [6.13, 1.68, 1.07], "O54": [7.53, 4.63, 4.84], "O55": [8.25, 0.09, 4.59], "O57": [8.06, 3.69, 8.48], "O61": [8.74, 8.16, 0.98], "O62": [1.9, 6.61, 9.08], "O63": [5.32, 9.5, 0.57], "O65": [10.8, 9.52, 2.01], "O66": [9.53, 6.96, 8.88], "O67": [9.89, 9.1, 7.07], "O68": [5.18, 0.54, 3.02], "O69": [5.96, 4.16, 10.19], "O70": [1.75, 2.44, 9.24], "O72": [0.77, 9.2, 4.93], "O76": [8.93, 9.84, 9.5], "O77": [-0.01, 0.95, 0.47], "O78": [3.32, 8.89, 9.67], "O82": [7.14, 6.19, 2.48], "O83": [2.8, 10.37, 1.63], "O87": [3.85, 8.33, 3.06], "O93": [7.88, 5.8, 10.23], "O94": [4.86, 6.69, 9.86], "O95": [4.33, 10.3, 7.84], "O96": [2.74, 7.31, 1.07], "O97": [9.06, 5.36, 7.07], "O100": [0.81, 4.12, 7.18], "O103": [9.19, 8.01, 3.79], "O104": [5.98, 4.12, 2.47], "O108": [6.73, 8.55, 8.98], "Pt111": [5.82, 7.36, 1.15]}}, {"charge": "0", "unpaired_electrons": 0, "carriers": "on or beside the defect", "lowest_of_the_charges_tried_at_fermi_levels": "above 2.34 eV and below 4.75 eV", "formation_energy_in_r2scan_ev": 3.89, "bonds_of_the_added_Pt": "O at 2.01, O at 2.02, Al at 2.34, Al at 2.88 Å", "unpaired_electrons_tried_in_either_method": [0, 2], "starts": {"HSE06": 1, "r²SCAN": 20}, "largest_force_ev_per_angstrom": 0.035, "relaxed_positions_of_atoms_that_moved_over_0.15_angstrom": {"Al2": [8.08, 7.39, 10.08], "Al3": [8.23, 1.98, 7.91], "Al4": [1.4, 0.36, 4.86], "Al5": [3.73, 8.91, 1.08], "Al7": [9.48, 9.8, 0.82], "Al8": [5.07, 8.21, 9.33], "Al10": [5.58, 4.85, 8.58], "Al13": [7.14, 4.64, 1.05], "Al17": [10.52, 10.09, 8.4], "Al20": [4.48, 10.35, 6.06], "Al21": [7.51, 10.01, 8.7], "Al22": [10.39, 4.6, 1.16], "Al23": [8.56, 9.33, 5.87], "Al24": [3.13, 6.21, 10.4], "Al29": [9.09, 4.94, 8.93], "Al32": [6.16, 5.19, 3.96], "Al34": [6.29, 10.31, 1.83], "Al35": [1.09, 0.33, 1.68], "Al36": [2.31, 9.18, 8.43], "Al37": [7.48, 4.27, 6.72], "Al40": [3.39, 0.85, 3.03], "Al42": [8.0, 7.85, 2.72], "Al43": [0.05, 2.26, 9.63], "Al44": [0.05, 8.41, 3.58], "O46": [1.44, 1.17, 3.2], "O47": [6.67, 8.96, 3.04], "O48": [6.12, 1.6, 1.07], "O54": [7.51, 4.56, 4.88], "O56": [6.99, 1.2, 9.03], "O57": [8.11, 3.62, 8.43], "O58": [0.75, 8.8, 9.46], "O60": [5.5, 6.65, 4.82], "O61": [8.74, 8.12, 1.1], "O62": [1.97, 6.44, 9.09], "O63": [5.41, 9.33, 0.64], "O64": [3.77, 4.89, 8.35], "O65": [10.84, 9.48, 2.02], "O66": [9.59, 6.94, 8.89], "O67": [9.88, 9.05, 7.05], "O68": [5.13, 0.58, 3.02], "O70": [1.74, 2.51, 9.2], "O72": [0.81, 9.22, 4.97], "O74": [4.67, 7.47, 7.69], "O76": [9.05, 9.75, 9.53], "O77": [0.03, 0.92, 0.46], "O78": [3.44, 8.83, 9.71], "O79": [9.86, 1.42, 8.3], "O81": [1.41, 0.26, 8.05], "O82": [7.16, 6.35, 2.9], "O83": [2.83, 10.35, 1.63], "O88": [7.8, 7.8, 6.36], "O91": [10.22, 3.93, 9.96], "O92": [0.21, 6.13, 0.86], "O93": [7.99, 5.64, 10.18], "O94": [4.83, 6.55, 10.01], "O95": [3.86, 10.34, 7.69], "O96": [2.72, 7.33, 1.11], "O97": [9.05, 5.35, 7.06], "O101": [7.62, 0.04, 6.93], "O103": [9.2, 8.17, 3.93], "O104": [6.09, 4.06, 2.51], "O105": [5.84, 3.45, 7.44], "O108": [6.86, 8.42, 9.1], "Pt111": [5.96, 6.64, 1.3]}}, {"charge": "−1", "unpaired_electrons": 1, "carriers": "on or beside the defect", "lowest_of_the_charges_tried_at_fermi_levels": "above 4.75 eV", "formation_energy_in_r2scan_ev": 7.68, "correction_included_in_hse06_ev": -0.14, "bonds_of_the_added_Pt": "O at 2.13, Al at 2.33, O at 2.35, Al at 2.65, Al at 2.94 Å", "atoms_with_most_spin": [{"atom": "Pt111", "spin": 0.53}, {"atom": "O94", "spin": 0.13, "from_the_added_atom_angstrom": 2.1, "bonds": "Al at 1.84, Al at 1.87, Al at 1.92, Pt at 2.13 Å"}], "other_minima": [{"uncorrected_energy_over_this_in_hse06_ev": 0.12, "unpaired_electrons": 1}], "unpaired_electrons_tried_in_either_method": [1], "starts": {"HSE06": 2, "r²SCAN": 18}, "largest_force_ev_per_angstrom": 0.02, "relaxed_positions_of_atoms_that_moved_over_0.15_angstrom": {"Al2": [7.75, 7.23, 9.87], "Al3": [8.26, 2.1, 7.89], "Al8": [5.16, 8.21, 9.32], "Al13": [7.18, 4.68, 1.19], "Al16": [2.61, 3.84, 2.14], "Al19": [2.68, 6.98, 2.74], "Al20": [4.44, 10.38, 6.08], "Al22": [10.31, 4.57, 1.17], "Al24": [2.92, 6.24, 10.52], "Al28": [2.94, 1.36, 8.28], "Al29": [9.13, 5.0, 8.97], "Al33": [3.08, 6.58, 7.63], "Al34": [6.22, 10.24, 1.79], "Al36": [2.3, 9.2, 8.45], "Al38": [0.42, 7.16, 9.98], "O47": [6.57, 8.78, 2.91], "O48": [6.07, 1.55, 1.08], "O52": [3.08, 5.3, 3.07], "O55": [8.22, 0.04, 4.64], "O57": [8.1, 3.75, 8.39], "O58": [0.72, 8.82, 9.48], "O61": [8.37, 8.03, 0.88], "O62": [1.85, 6.43, 9.1], "O63": [5.39, 9.36, 0.51], "O66": [9.48, 6.95, 8.88], "O74": [4.67, 7.48, 7.67], "O78": [3.43, 8.62, 9.65], "O81": [1.44, 0.3, 8.14], "O82": [7.01, 6.09, 2.44], "O84": [2.82, 4.39, 0.48], "O87": [3.81, 8.29, 3.05], "O90": [8.74, 4.12, 2.01], "O91": [10.25, 3.97, 9.94], "O92": [0.07, 6.13, 0.91], "O93": [8.13, 5.56, 10.37], "O94": [6.0, 6.61, 9.72], "O95": [3.87, 10.38, 7.73], "O96": [2.26, 7.46, 1.11], "O97": [9.05, 5.41, 7.0], "O103": [9.17, 7.83, 3.56], "O107": [0.84, 3.64, 2.26], "O108": [6.88, 8.65, 8.93], "O110": [9.67, 2.07, 3.32], "Pt111": [5.09, 6.47, 1.14]}}]}